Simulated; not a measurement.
{"formula": "InSiTe3", "space_group": "P-31m", "property": "point defect", "of": {"defect": "Te vacancy"}, "method": {"name": "DD-RSH-CAM supercell at one k-point, with the atoms held where r²SCAN+rVV10 left them after a search in PBEsol, and corrected for its size", "program": "VASP 6.6.1, with our DFT code for the band gap and the permittivities, and pydefect 0.10.1 for the correction", "known_error": "Seven anion vacancies' levels were 0.2 eV from measured ones on average."}, "notes": ["Charges from +2 to −2 were calculated, in a supercell of 50 atoms whose images lie 10.1 Å apart. There, at one mean-value k-point, away from Γ, VASP relaxed 15 defect structures with PBEsol, and then, with r²SCAN+rVV10, the best at each charge that the defect held. A relaxation stops, often at its first step in the second functional, once it is predicted to gain under 4 meV more in the first or 8 meV in the second, and that gain is counted. One that runs out of steps may have up to 50 meV left. The size correction (after Kumagai and Oba) uses a static permittivity of 9 to 21 by axis.", "The remaining notes are on the crystal's structure and ground state.", "Without spin–orbit coupling, a narrow gap in r²SCAN+rVV10 of a compound of Sb, Te, Hg or Tl can be too wide as well as too narrow.", "With spin–orbit coupling a gap in r²SCAN+rVV10 is usually too narrow, so it needn't be nearer the real one than the gap without."], "structure": {"cell": {"a": 7.076, "c": 7.212}, "sites": [["In", "2c", "1/3", "2/3", 0], ["Si", "2e", 0, 0, 0.1602], ["Te", "6k", 0.3389, 0, 0.2627]], "relaxed_in": "r²SCAN+rVV10", "starting_structure": "a calculated one from the Materials Project"}, "values": {"host_band_gap_eV": 1.04, "stable_charges": [2, 0], "further_charges_may_be_stable": true, "transition_levels": [{"charges": "+2/0", "above_valence_band_eV": 0.34, "below_conduction_band_eV": 0.7}]}, "ground_state": {"method": "r²SCAN+rVV10", "program": "our DFT code", "energy_above_hull_meV_per_atom": 0, "magnetic_order": "none"}, "notes_on_the_results": {"notes": ["VASP then ran DD-RSH-CAM on three of the defect's structures and on the perfect cell, with the atoms held. Those are the states that were stable in r²SCAN or might become so, and the hybrid hasn't tested any other charge. The valence-band top is the perfect cell's highest level, moved by r²SCAN's step from its k-point to the true top, and the gap of 1.0 eV is DD-RSH-CAM's by our DFT code. These values leave out spin–orbit coupling, which narrows the ground state's gap by 0.10 eV. DD-RSH-CAM's share of exact exchange falls from 100% at short range to 9% at long range, which is the inverse of the crystal's electronic permittivity, and is half way between at 0.4 Å.", "As the Fermi level rises through the gap, the defect's charge goes from +2 to 0. (+2/0) lies 0.34 eV above the valence-band top and 0.70 eV below the conduction-band bottom. It takes more than one electron at once, but there the charge +1 lies 0.02 eV higher, so near that a negative U isn't shown. No negative state was found to be stable in the gap.", "Counting from the valence-band top, the study from r²SCAN+rVV10's energies, in HSE06's gap of 1.0 eV, has (+2/+1) at 0.24 eV; (+1/0) at 0.27 eV. That puts (+2/+1) 0.71 eV and (+1/0) 0.69 eV below HSE06's conduction-band bottom.", "At a charge of 0, its nearest Si (at first 2.51 Å away) moves about 0.5 Å inwards, and its 2 nearest In (at first 3.01 Å away) move about 0.35 Å outwards. At a charge of +2, its nearest Si (at first 2.51 Å away) moves about 0.5 Å outwards, and its 2 nearest In (at first 3.01 Å away) move about 0.4 Å outwards."]}, "run_times": {"this_property": ["Our DFT code, r²SCAN DFPT permittivity and Born charges with their ground state (10 atoms, 81 k-points, 192-point k-mesh for the density and further k-points of its own for the field's response): 61 s on 16 vCPUs (AMD EPYC).", "Our DFT code, RPA@r²SCAN dielectric matrix at one q-point with its ground state (10 atoms, 3 k-points, 1,305 empty bands, 150 eV screening cutoff): 30 s on 16 vCPUs (AMD EPYC).", "Our DFT code, DD-RSH-CAM single point (10 atoms, 4×4×4 k-mesh): 46 s on 16 vCPUs (AMD EPYC).", "Our DFT code, DD-RSH-CAM's screened stand-in single point with band energies (10 atoms, 4×4×4 k-mesh, bands at 3 k-points): 1.8 min on 16 vCPUs (AMD EPYC).", "Our DFT code, r²SCAN single point, 2 runs (10 atoms): 5 s (4×4×4 k-mesh) and 7 s (150 k-points) on 4 vCPUs (AMD EPYC).", "Our DFT code, r²SCAN single point with band energies (10 atoms, 81 k-points, bands at 66 k-points): 5 s on 16 vCPUs (AMD EPYC).", "Our DFT code, r²SCAN single point with band energies, 4 runs (10 atoms): from 6 s (4×4×4 k-mesh, bands at 4 k-points) to 8 s (81 k-points, bands at 33 k-points) on 4 vCPUs (AMD EPYC), summing to 29 s.", "Our DFT code, HSE06 single point with band energies (10 atoms, 4×4×4 k-mesh, bands at 3 k-points): 86 s on 16 vCPUs (AMD EPYC).", "Our DFT code, r²SCAN DFPT Γ-point phonons, permittivity and Born charges with their ground state (10 atoms, 81 k-points, 192-point k-mesh for the density and further k-points of its own for the field's response): 76 s on 16 vCPUs (AMD EPYC).", "pydefect, finite-size charge corrections, 17 runs: 2 to 3 s each on 4 vCPUs (AMD EPYC), summing to 45 s.", "Its runs, timed or not, include those on the perfect crystal, and the semilocal search for the defect's structures."]}}